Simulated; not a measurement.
{"formula": "MoSeS", "space_group": "P-3m1", "property": "large polarons", "method": {"name": "r²SCAN+rVV10, by Fröhlich's model and Feynman's solution of it, from the band masses, the Born charges and the vibrations at Γ, with the response to a field in r²SCAN", "program": "dft", "known_error": "In our tests on six simple semiconductors and halides, the electrons' coupling lay within 20% of the value that follows from measurements in five (listed by Devreese, arXiv:cond-mat/0004497) and was half of it in CuCl (whose measured phonon we took from memory), and holes, edges of d or f bands and compounds of Pb, Bi or Po weren't tested."}, "notes": ["Spin–orbit coupling is left out. Where the edge is made of the p, d or f levels of Se, it can change a mass severalfold, and the other values change with the mass.", "Masses are in electron masses, at the polar phonons' energy from each band edge, and α is the Fröhlich coupling. The model leaves out short-range forces, which can trap a carrier whatever its α.", "Here k is in the reciprocal vectors of the cell that is given."], "caution": "Some of these results are doubtful; see the notes after them.", "structure": {"cell": {"a": 3.241, "c": 12.871}, "sites": [["Mo", "2c", 0, 0, 0.2375], ["Se", "2d", "1/3", "2/3", 0.3688], ["S", "2d", "1/3", "2/3", 0.1193]], "relaxed_in": "r²SCAN+rVV10", "starting_structure": "a calculated one from the Materials Project"}, "values": {"electron_frohlich_coupling": 0.022, "electron_polaron_binding_meV": 0.75, "electron_polaron_mass_m_e": 0.69, "hole_frohlich_coupling": 0.026, "hole_polaron_binding_meV": 0.9, "hole_polaron_mass_m_e": 0.96, "mean_longitudinal_polar_phonon_meV": 34}, "ground_state": {"method": "r²SCAN+rVV10", "program": "dft", "energy_above_hull_meV_per_atom": 16, "magnetic_order": "none"}, "notes_on_the_results": {"notes": ["ε∞ is 12.34 and ε₀ is 12.6, and 1/ε∞ − 1/ε₀, as a mean over directions, is 0.00130. The longitudinal polar modes that screen most lie between 26 and 44 meV.", "Electrons, at a point near k = (0.18, 0.18, 0): the conductivity mass is 0.69, and α uses ⟨√m⟩² = 0.70. Summed over the polar modes, α is 0.02, and with a mean phonon of 34 meV the length √(ħ/2mω) is 12.6 Å. The polaron is bound by 0.75 meV, and its mass is 0.69. Another valley at K, 0.05 eV further from the gap, is left out.", "Holes, at Γ: the conductivity mass is 0.96, and α uses ⟨√m⟩² = 1.0. Summed over the polar modes, α is 0.03, and with a mean phonon of 35 meV the length √(ħ/2mω) is 10.5 Å. The polaron is bound by 0.90 meV, and its mass is 0.96.", "With so narrow a calculated gap, ε∞ and a light band's mass can be far off, and the polarons' values with them.", "The remaining notes are on the crystal's structure and ground state.", "At its size, the gap in r²SCAN+rVV10 is typically 20 to 40% too narrow, by our tests, and can be under half the real one."]}, "run_times": {"this_property": ["r²SCAN+rVV10 finite-difference Γ-point phonons with their ground state (6 atoms, 225 k-points): 51 s on 4 vCPUs (Intel Xeon).", "r²SCAN DFPT permittivity and Born charges with their ground state (6 atoms, 225 k-points, 225-point k-mesh for the density and further k-points of its own for the field's response): 40 s on 4 vCPUs (Intel Xeon).", "r²SCAN+rVV10 single point with band energies (6 atoms, 225 k-points, bands at 197 k-points): 7 s on 16 vCPUs (AMD EPYC).", "r²SCAN+rVV10 single point with band energies, 5 runs (6 atoms, 225 k-points): from 5 s (bands at 1 k-point) to 7 s (bands at 25 k-points) on 4 vCPUs (AMD EPYC), summing to 31 s.", "Together these used 10 vCPU-minutes."]}}